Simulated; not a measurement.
{"formula": "Sr3Pt3Ga2", "space_group": "Pnma", "property": "electric field gradients and quadrupole couplings", "method": {"name": "r²SCAN", "program": "dft", "known_error": "These runs use's own PAW data, which differ from the ground state's."}, "notes": ["The gradients are for atoms at rest. Vzz is the tensor's principal value of largest size. A coupling is the size of eQVzz/h, for the isotope's tabulated quadrupole moment Q (Stone, IAEA, INDC(NDS)-0833, 2021). A site's number counts its element's sites in the structure's order.", "Spin–orbit coupling is left out, which can move the gradients at and beside Pt. In our tests it moved some heavy elements' by next to nothing, and Bi's in Bi₂Se₃ by over half."], "caution": "Some of these results are doubtful; see the notes after them.", "structure": {"cell": {"a": 8.132, "b": 15.188, "c": 6.203}, "sites": [["Sr", "4c", 0.1666, 0.25, 0.0983], ["Sr", "8d", 0.0224, 0.1064, 0.6425], ["Pt", "4c", 0.3148, 0.25, 0.5575], ["Pt", "8d", 0.1567, 0.0425, 0.1081], ["Ga", "8d", 0.1375, 0.5957, 0.8738]], "relaxed_in": "r²SCAN", "starting_structure": "a calculated one from the Alexandria database"}, "values": {"sites": {"Sr1": {"Vzz_1e21_V_per_m2": 5.15, "asymmetry": 1.0, "isotope": "87Sr", "quadrupole_coupling_size_MHz": 38.0, "highest_NQR_line_MHz": 5.79}, "Sr2": {"Vzz_1e21_V_per_m2": -4.5, "asymmetry": 0.7, "isotope": "87Sr", "quadrupole_coupling_size_MHz": 33.2, "highest_NQR_line_MHz": 5.3}, "Pt1": {"Vzz_1e21_V_per_m2": -25.3, "asymmetry": 0.99}, "Pt2": {"Vzz_1e21_V_per_m2": 20.4, "asymmetry": 0.78, "Vzz_axis": "at 84° to its shortest bond (to Ga)"}, "Ga": {"Vzz_1e21_V_per_m2": 5.58, "asymmetry": 0.89, "isotope": "69Ga", "quadrupole_coupling_size_MHz": 23.1, "highest_NQR_line_MHz": 13.0}}}, "ground_state": {"method": "r²SCAN", "program": "dft", "energy_above_hull_meV_per_atom": 0, "magnetic_order": "none"}, "notes_on_the_results": {"notes": ["By Löwdin's projections in the DFT code, Pt1's d orbitals hold 9.16 electrons, and dxy + dx²−y² − (dxz + dyz)/2 − dz² is +0.09, with z along the axis of Vzz; Pt2's d orbitals hold 9.09 electrons, and dxy + dx²−y² − (dxz + dyz)/2 − dz² is −0.14, with z along the axis of Vzz. These counts move charge from anions to cations, so they compare only between sites with like neighbours, and to about 0.03 electron. A positive imbalance makes Vzz more positive, but uneven p orbitals, which aren't counted, often outweigh it.", "The gradient at Pt1 and Pt2 is what is left of large parts that cancel.", "At Sr1, Sr2 and Ga, a coarser mesh of k-points may change the gradient by up to a quarter, or by 0.04 × 10²¹ V/m² where it is small.", "We haven't compared a gradient at Pt1 and Pt2 with measurement, so the known error doesn't cover it.", "Where the asymmetry is near 1, Vzz's sign and axis say little."]}, "run_times": {"this_property": ["r²SCAN single point with electric field gradients (32 atoms, 140 k-points): 2.7 min on 4 vCPUs (Intel Xeon).", "r²SCAN single point with electric field gradients on a coarser k-mesh as a check (32 atoms, 105 k-points): 98 s on 4 vCPUs (Intel Xeon).", "r²SCAN single point (32 atoms, 126 k-points): 1.7 min on 16 vCPUs (Intel Xeon).", "Together these used 45 vCPU-minutes."]}}